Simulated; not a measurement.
{"formula": "Ca2Mg5Si8O22(OH)2", "space_group": "C2/m", "property": "the electronic and static permittivities, Born charges and optical vibrations at Γ", "method": {"name": "the dielectric response, starting from the crystal as relaxed in PBE+D3", "program": "our DFT code", "run_in": "PBE+D3", "as_run": ["Our DFT code calculated the response to a field and the vibrations at Γ by perturbation theory in PBE+D3, for the relaxed crystal."], "by_quantity": ["birefringence: PBE+D3, of the electrons alone, at long wavelengths; in size", "refractive index: PBE+D3, of the electrons alone, at long wavelengths"], "in_general": "Perturbation theory gives the electronic permittivity and, except in most magnets, the Born charges. Where it can't take the ground state's functional, another stands in. Harmonic vibrations give the ions' part. Against measurements, r²SCAN's electronic permittivity was typically 5% off (HSE06's 2%), at worst 31% high or 66% low, and the top frequency 3%. Across 120 crystals, r²SCAN's static permittivity was typically 4% off below 20, and 21% above. Our DFT code gives the electrons' response and force constants. A repeat uses VASP. Our own scripts take slopes where runs give only forces or Berry phases, impose symmetry and sum rules, find the modes, and apply Gonze and Lee's formulas."}, "notes": ["Our DFT code calculated the response to a field and the vibrations at Γ by perturbation theory in PBE+D3, for the relaxed crystal."], "values": {"electronic_permittivity": 2.77, "static_permittivity": 6.9, "refractive_index": 1.665, "birefringence": 0.036, "lowest_optical_vibration_at_Γ_in_cm⁻¹": 84, "highest_vibration_at_Γ_without_the_longitudinal_shift_in_cm⁻¹": 3747, "highest_vibration_at_Γ_with_the_longitudinal_shift_in_cm⁻¹": 3748}, "structure": {"cell": {"a": 9.86, "b": 18.086, "c": 5.294, "beta": 104.83}, "sites": [["Ca", "4g", 0, 0.2778, 0], ["Mg", "2c", 0, 0, 0.5], ["Mg", "4g", 0, 0.0875, 0], ["Mg", "4h", 0, 0.1764, 0.5], ["H", "4i", 0.2121, 0, 0.2679], ["Si", "8j", 0.2114, 0.3285, 0.6952], ["Si", "8j", 0.219, 0.4159, 0.2025], ["O", "4i", 0.1107, 0, 0.2161], ["O", "4i", 0.3399, 0, 0.7861], ["O", "8j", 0.1116, 0.086, 0.7176], ["O", "8j", 0.1181, 0.1715, 0.2242], ["O", "8j", 0.1345, 0.2514, 0.7112], ["O", "8j", 0.1517, 0.364, 0.3958], ["O", "8j", 0.1546, 0.3829, 0.9061]], "relaxed_in": "PBE+D3", "starting_structure": "a measured one from the Crystallography Open Database"}, "notes_on_the_results": {"notes": ["Electronic permittivity ε∞, with the ions held: 2.78 along b, and from 2.71 to 2.83 in the plane of a and c, with a mean of 2.77. Well below the gap and above the vibrations, the mean gives a refractive index of 1.665, and the birefringence is 0.036.", "Born charges in e, as means over directions, with their range over an element's sites: Ca +2.43, Mg +2.04 to +2.11, H +0.37, Si +3.11 to +3.23, O −1.78 to −1.37.", "Static permittivity, with the ions free and the cell held: 6.70 along b, and from 6.46 to 7.66 in the plane of a and c, with a mean of 6.94. Of the 4.17 that the ions add to the mean, 0.70 comes from the vibration at 435 cm⁻¹ (kinetic energy 66% O, 20% Si and 12% Mg), 0.52 from that at 136 cm⁻¹ (70% Ca and 22% O) and 0.48 from that at 442 cm⁻¹ (66% O, 21% Si and 12% Mg). The polar vibrations' mean frequency, weighted by what each adds and taken over inverse squares, is 262 cm⁻¹.", "Optical vibrations at Γ, without the longitudinal shift, run from 84 to 3747 cm⁻¹, and number 120. The lowest one's kinetic energy is 47% O, 29% Si and 21% Ca, and the highest one's 94% H. With the field that a long polar wave brings, the highest frequency in any direction is 3748 cm⁻¹."]}, "run_times": {"this_calculation": ["Our DFT code, PBE+D3 DFPT Γ-point phonons, permittivity and Born charges with their ground state (41 atoms, 24 k-points): 27 min on 16 vCPUs (Intel Xeon)."]}}